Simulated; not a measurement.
{"formula": "TlBaAsS4", "space_group": "P2_1/m", "property": "electric field gradients and quadrupole couplings", "method": {"name": "r²SCAN+rVV10", "program": "dft", "known_error": "In our tests on 74 crystals, 83 quadrupole couplings of various elements lay typically 10% from the measured ones, and within 25% four times in five, though small ones can be far off."}, "notes": ["The gradients are for atoms at rest. Vzz is the tensor's principal value of largest size. A coupling is the size of eQVzz/h, for the isotope's tabulated quadrupole moment Q (Stone, IAEA, INDC(NDS)-0833, 2021). A site's number counts its element's sites in the structure's order.", "Spin–orbit coupling is left out, which can move the gradients at and beside Tl. In our tests it moved some heavy elements' by next to nothing, and Bi's in Bi₂Se₃ by over half.", "We haven't compared a gradient at Tl with measurement, so the known error doesn't cover it.", "The remaining notes are on the crystal's structure and ground state.", "The gap in r²SCAN+rVV10 is typically 20 to 30% too narrow, by our tests."], "caution": "Some of these results are doubtful; see the notes after them.", "structure": {"cell": {"a": 6.754, "b": 6.775, "c": 8.832, "beta": 107.85}, "sites": [["Tl", "2e", 0.2071, 0.25, 0.4212], ["Ba", "2e", 0.2776, 0.25, 0.9601], ["As", "2e", 0.6887, 0.25, 0.7764], ["S", "2e", 0.8371, 0.25, 0.0358], ["S", "2e", 0.9062, 0.25, 0.6434], ["S", "4f", 0.5159, 0.0042, 0.2766]], "relaxed_in": "r²SCAN+rVV10", "starting_structure": "a calculated one from the Alexandria database"}, "values": {"sites": {"Tl": {"Vzz_1e21_V_per_m2": -3.3, "asymmetry": 0.84}, "Ba": {"Vzz_1e21_V_per_m2": -6.84, "asymmetry": 0.08, "isotope": "137Ba", "quadrupole_coupling_size_MHz": 39.0, "highest_NQR_line_MHz": 19.5}, "As": {"Vzz_1e21_V_per_m2": 2.86, "asymmetry": 0.68, "Vzz_axis": "towards a neighbouring S", "isotope": "75As", "quadrupole_coupling_size_MHz": 21.5, "highest_NQR_line_MHz": 11.6}, "S1": {"Vzz_1e21_V_per_m2": 19.9, "asymmetry": 0.03, "isotope": "33S", "quadrupole_coupling_size_MHz": 33.5, "highest_NQR_line_MHz": 16.7}, "S2": {"Vzz_1e21_V_per_m2": 22.0, "asymmetry": 0.09, "isotope": "33S", "quadrupole_coupling_size_MHz": 36.9, "highest_NQR_line_MHz": 18.5}, "S3": {"Vzz_1e21_V_per_m2": 19.7, "asymmetry": 0.04, "isotope": "33S", "quadrupole_coupling_size_MHz": 33.1, "highest_NQR_line_MHz": 16.6}}}, "ground_state": {"method": "r²SCAN+rVV10", "program": "dft", "energy_above_hull_meV_per_atom": 3, "magnetic_order": "none"}, "notes_on_the_results": {"notes": ["By Löwdin's projections, As's p orbital along the axis of Vzz holds 0.91 electrons, and the two across it 0.92 each on average. These counts move charge from anions to cations, so they compare only between sites with like neighbours, and to about 0.03 electron. In our tests an imbalance of under 0.2 electron followed the gradient poorly.", "Where the asymmetry is near 1, Vzz's sign and axis say little."]}, "run_times": {"this_property": ["r²SCAN+rVV10 single point with electric field gradients (14 atoms, 96 k-points): 6 s on 16 vCPUs (AMD EPYC).", "r²SCAN+rVV10 single point (14 atoms, 96 k-points): 12 s on 16 vCPUs (AMD EPYC).", "Together these used 4.8 vCPU-minutes."]}}